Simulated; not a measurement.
{"formula": "La3Zn3Ge2SbO14", "space_group": "P321", "property": "surface energy and band edges", "of": {"face": "(1 0 -1 1)", "terminations": ["Zn, with O at 0.21 Å beneath it as cut", "O, with La at 0.12 Å beneath it as cut"]}, "method": {"name": "r²SCAN on a slab", "program": "dft"}, "notes": ["The cut breaks 10.8 La–O (2.45 to 2.93 Å) and 5.4 Zn–O (1.91 to 2.00 Å) bonds per nm², for the two new faces together.", "The slab's two sides differ, so its energy and stress are their means, and any pair of numbers is in the order of the terminations.", "The slab is bare and stoichiometric. A learned potential (PET-OMat) chose its cut.", "The values leave out spin–orbit coupling.", "The remaining notes are on the crystal's structure and ground state.", "The gap in r²SCAN is typically 20 to 30% too narrow, by our tests."], "caution": "Some of these results are doubtful; see the notes after them.", "structure": {"cell": {"a": 8.328, "c": 5.238}, "sites": [["La", "3e", 0.4213, 0, 0], ["Zn", "3f", 0.7633, 0, 0.5], ["Ge", "2d", "1/3", "2/3", 0.5502], ["Sb", "1a", 0, 0, 0], ["O", "2d", "1/3", "2/3", 0.2169], ["O", "6g", 0.0837, 0.2238, 0.2192], ["O", "6g", 0.1516, 0.6811, 0.6994]], "relaxed_in": "r²SCAN", "starting_structure": "a measured one from the Crystallography Open Database", "slab": {"atoms": 115, "thickness_A": 21.2, "surface_cell": {"a": 8.33, "b": 9.84, "gamma": 115.0}}}, "values": {"mean_surface_energy_J_per_m2": null, "ionisation_energy_eV": null, "electron_affinity_eV": null}, "ground_state": {"method": "r²SCAN", "program": "dft", "energy_above_hull_meV_per_atom": 3, "magnetic_order": "none"}, "notes_on_the_results": {"notes": ["As cut, the slab has an electric field inside, from a polar cut or from charge that passes between its sides, and it wasn't relaxed. Another termination of this face needn't have one. Such a field tilts a slab's levels, and makes its energy depend on its thickness. So its figures are unreliable, and none is given as a value.", "The remaining notes are on the crystal's structure and ground state.", "The crystal's relaxation began in space group C2 with 23 atoms in the primitive cell, and ended within 0.03 Å of the higher symmetry of space group P321."], "on_the_method": {"known_error": "None applies, since it gives no value."}}, "run_times": {"this_property": ["The learned potential PET-OMat, first guess at the structure, which DFT may not use (23 atoms): 10 s on 4 vCPUs (Intel Xeon).", "The learned potential PET-OMat, screening and relaxations of candidate slabs, 5 runs (at most 128 atoms): from 1.9 min (1 face) to 9.6 min (13 faces) on 16 vCPUs, summing to 21 min.", "r²SCAN relaxation in a fixed cell, 4 runs (cell with vacuum): from 38 s (46 atoms, 8 k-points, 7 steps) to 1.9 min (115 atoms, 4 k-points, 9 steps) on 16 vCPUs (AMD EPYC), summing to 4.3 min.", "r²SCAN single point, 20 runs: from 15 s (46 atoms, 6 k-points, cell with vacuum) to 13 min (138 atoms, 35 k-points, cell with vacuum) on 16 vCPUs, summing to 64 min.", "r²SCAN single point, 5 runs (23 atoms): from 25 s (54 k-points) to 47 s (72 k-points) on 4 vCPUs (AMD EPYC), summing to 3.1 min.", "r²SCAN single point with band energies, 2 runs (cell with vacuum): 96 s (69 atoms, 12 k-points, bands at 29 k-points) and 5.1 min (115 atoms, 9 k-points, bands at 17 k-points) on 16 vCPUs (AMD EPYC).", "r²SCAN single point with band energies, 2 runs (23 atoms, bands at 1 k-point): 18 s (32 k-points) and 20 s (30 k-points) on 4 vCPUs (AMD EPYC).", "HSE06 single point with band energies (23 atoms, 32 k-points, bands at 3 k-points): 63 s on 16 vCPUs (AMD EPYC).", "HSE06 single point, 2 runs (cell with vacuum): 74 s (46 atoms, 6 k-points) and 1.8 min (69 atoms, 4 k-points) on 16 vCPUs (AMD EPYC).", "Together these used 27 vCPU-hours.", "These runs were for 7 cuts of its faces together."]}}